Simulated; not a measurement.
{"material": "amorphous La₀.₈Al₀.₂O₁.₅ on Ge", "family": "amorphous insulators on silicon, germanium and other cubic channels", "design": {"channel": "Ge", "host": "La", "guest": "Al", "share": 0.2, "nitrogen": 0}, "what": "one cell of amorphous La₀.₈Al₀.₂O₁.₅", "formula": "Al8La32O60", "method": "Quenched from the melt with the learned potential PET-MAD, which also gave the vibrations, and relaxed with its cell in r²SCAN (our DFT code). The gap with vibrations is from one snapshot, so its difference from the gap at rest is noisy. A gap is at Γ. It passes over one filled level for every 20 anions, and up to as many empty ones that are spread over fewer than ten atoms. The optical permittivity is from r²SCAN in VASP.", "check_against_measurements": {"summary": "This method failed its check, against internal photoemission from one group on 12 channels and photoemission from seven groups on silicon. Between channels, a change in the insulator's conduction edge over the channel's valence edge was 0.68 eV off (root mean square), where 0.5 was allowed and predicting no change gives 0.70. A change of insulator was 0.69 eV off for electrons, against 0.64, and 0.87 for holes, against 0.92. Without silica, both were about twice as far off as predicting no change. Against internal photoemission, the conduction edges of insulators other than silica lay 0.5 eV too low on silicon, on average, and 0.5 eV too high on germanium. Barriers for holes were 0.7 eV too high on average, and Al₂O₃'s and HfO₂'s on silicon 0.9 to 2.3 eV too high. Nine of the alloy channels weren't compared, SiGe among them. The channel's gap, which the barrier for electrons subtracts, is unchecked, as are the density, the permittivity and the bonds.", "properties": {}}, "caveats": ["By our own rule, a cell is partly crystallised if its cations' strongest Bragg peak is over half a perfect crystal's. Glassy ones have 0.15 to 0.4 of it, and some lie between.", "The hybrid's gaps of these glasses can miss those of real films by about 2 eV either way. Silica's is 9.9 eV against a measured 8.9 (Afanas'ev and Stesmans, 2000)."], "quench_ps": 13.8, "partly_crystallised": false, "density_g_cm3": 5.671, "optical_permittivity_zz": 3.941, "gap_ev": {"r2scan": 3.878, "hse06": 4.892, "dielectric_dependent_pbe0": 5.67, "dielectric_dependent_pbe0_with_vibrations": 5.497}, "cations": {"Al": {"anions_around": 4.125, "median_bond_angstrom": 1.776}, "La": {"anions_around": 6.656, "median_bond_angstrom": 2.478}}, "largest_force_left_ev_angstrom": 0.046, "structure_from_learned_potential": {"lattice_angstrom": [[11.83, 0.0, 0.0], [0.0, 11.83, 0.0], [0.0, 0.0, 11.83]], "sites_fractional": [["Al", 0.9098, 0.1871, 0.4301], ["La", 0.447, 0.9343, 0.3417], ["Al", 0.122, 0.6441, 0.8589], ["La", 0.9571, 0.275, 0.1428], ["La", 0.24, 0.459, 0.104], ["O", 0.5628, 0.0856, 0.8082], ["O", 0.0097, 0.7923, 0.1068], ["La", 0.948, 0.1874, 0.6962], ["O", 0.6381, 0.5954, 0.9094], ["O", 0.9645, 0.2836, 0.3379], ["O", 0.5691, 0.3722, 0.2655], ["O", 0.2321, 0.7349, 0.7814], ["O", 0.3904, 0.7987, 0.2143], ["La", 0.6456, 0.1468, 0.4911], ["O", 0.468, 0.8034, 0.7094], ["O", 0.807, 0.3064, 0.7708], ["O", 0.0111, 0.7326, 0.7945], ["O", 0.9514, 0.0445, 0.1262], ["La", 0.0899, 0.9059, 0.7701], ["O", 0.7198, 0.1884, 0.1347], ["La", 0.735, 0.2204, 0.9369], ["O", 0.4475, 0.7666, 0.4601], ["Al", 0.0097, 0.9192, 0.186], ["O", 0.1139, 0.5216, 0.7711], ["La", 0.5588, 0.7892, 0.1112], ["O", 0.5459, 0.991, 0.1597], ["La", 0.7897, 0.4342, 0.5783], ["La", 0.4028, 0.6355, 0.8561], ["O", 0.6793, 0.9769, 0.58], ["O", 0.1972, 0.6568, 0.2155], ["O", 0.8047, 0.6024, 0.1366], ["O", 0.8329, 0.3784, 0.0226], ["O", 0.5006, 0.1438, 0.3548], ["La", 0.9515, 0.4306, 0.8682], ["O", 0.9974, 0.5948, 0.957], ["La", 0.6619, 0.49, 0.0731], ["La", 0.1913, 0.1833, 0.9279], ["La", 0.7485, 0.998, 0.2053], ["O", 0.2674, 0.9732, 0.6898], ["O", 0.4913, 0.5084, 0.4479], ["La", 0.5031, 0.2552, 0.7337], ["O", 0.2163, 0.6396, 0.4744], ["O", 0.1424, 0.2132, 0.7306], ["O", 0.0117, 0.1116, 0.5106], ["O", 0.8198, 0.2432, 0.5375], ["La", 0.7862, 0.7051, 0.316], ["La", 0.528, 0.1959, 0.1626], ["La", 0.2243, 0.1016, 0.5491], ["O", 0.5605, 0.3058, 0.9603], ["O", 0.1528, 0.9217, 0.2212], ["La", 0.978, 0.6521, 0.6165], ["O", 0.2344, 0.9833, 0.9333], ["O", 0.3475, 0.2696, 0.0706], ["La", 0.3631, 0.6303, 0.3297], ["O", 0.0684, 0.4244, 0.2034], ["O", 0.8334, 0.5549, 0.7463], ["O", 0.7248, 0.5286, 0.4076], ["O", 0.9831, 0.6317, 0.359], ["O", 0.0594, 0.8334, 0.5671], ["La", 0.8695, 0.7545, 0.9582], ["La", 0.6157, 0.7786, 0.5583], ["La", 0.7175, 0.9597, 0.7773], ["O", 0.4101, 0.1877, 0.5847], ["O", 0.1041, 0.3411, 0.9979], ["O", 0.729, 0.7691, 0.7803], ["O", 0.7767, 0.0279, 0.9556], ["Al", 0.7033, 0.6218, 0.778], ["La", 0.8847, 0.9343, 0.5073], ["La", 0.0965, 0.4439, 0.3985], ["La", 0.2371, 0.8113, 0.0781], ["O", 0.297, 0.4377, 0.2978], ["O", 0.2232, 0.6283, 0.973], ["O", 0.9751, 0.916, 0.9226], ["O", 0.5931, 0.352, 0.5788], ["O", 0.4251, 0.7971, 0.9646], ["O", 0.3433, 0.3013, 0.8419], ["O", 0.9902, 0.45, 0.5705], ["O", 0.9684, 0.1664, 0.919], ["O", 0.93, 0.8833, 0.3103], ["La", 0.4024, 0.3207, 0.413], ["Al", 0.9233, 0.0384, 0.978], ["Al", 0.5256, 0.4888, 0.5929], ["La", 0.0013, 0.6005, 0.1566], ["O", 0.8987, 0.0017, 0.7027], ["O", 0.7478, 0.8282, 0.1101], ["O", 0.4184, 0.4893, 0.9965], ["O", 0.2772, 0.9392, 0.4499], ["O", 0.2238, 0.316, 0.499], ["O", 0.65, 0.8579, 0.3492], ["La", 0.2242, 0.392, 0.683], ["Al", 0.5994, 0.4986, 0.3376], ["O", 0.6228, 0.5835, 0.6538], ["Al", 0.4188, 0.3457, 0.9646], ["La", 0.4025, 0.9479, 0.8314], ["La", 0.1172, 0.7865, 0.3701], ["La", 0.299, 0.7904, 0.5934], ["O", 0.5741, 0.6077, 0.2351], ["O", 0.8043, 0.0895, 0.3828], ["O", 0.4105, 0.4726, 0.6825], ["O", 0.8174, 0.7474, 0.5245]]}, "structure_after_r2scan": {"lattice_angstrom": [[11.56, -0.285, -0.158], [-0.285, 12.018, 0.144], [-0.158, 0.144, 11.857]], "sites_fractional": [["Al", 0.8933, 0.1934, 0.4288], ["La", 0.4775, 0.9284, 0.344], ["Al", 0.1293, 0.6523, 0.8668], ["La", 0.9219, 0.284, 0.1458], ["La", 0.2074, 0.4641, 0.0869], ["O", 0.565, 0.1009, 0.7815], ["O", 0.0399, 0.8201, 0.0635], ["La", 0.9734, 0.1809, 0.6989], ["O", 0.6205, 0.5905, 0.9157], ["O", 0.9409, 0.3015, 0.3404], ["O", 0.5813, 0.3662, 0.272], ["O", 0.2379, 0.7492, 0.794], ["O", 0.4123, 0.7896, 0.2206], ["La", 0.6065, 0.1481, 0.5436], ["O", 0.4663, 0.7944, 0.7168], ["O", 0.8519, 0.3122, 0.7694], ["O", 0.014, 0.7295, 0.7955], ["O", 0.9687, 0.0525, 0.0871], ["La", 0.0979, 0.9116, 0.7803], ["O", 0.747, 0.1735, 0.1076], ["La", 0.7005, 0.2443, 0.8963], ["O", 0.4511, 0.763, 0.4696], ["Al", 0.0364, 0.9357, 0.1512], ["O", 0.1356, 0.5238, 0.7931], ["La", 0.5838, 0.7799, 0.114], ["O", 0.5608, 0.9891, 0.1681], ["La", 0.7899, 0.4167, 0.6036], ["La", 0.4033, 0.6276, 0.8669], ["O", 0.6685, 0.9599, 0.5803], ["O", 0.1872, 0.6942, 0.2393], ["O", 0.785, 0.6471, 0.1333], ["O", 0.8076, 0.3927, 0.0125], ["O", 0.5159, 0.1259, 0.3687], ["La", 0.9606, 0.4376, 0.8806], ["O", 0.0146, 0.5984, 0.9721], ["La", 0.6484, 0.4881, 0.085], ["La", 0.1995, 0.1344, 0.0227], ["La", 0.7726, 0.9891, 0.1876], ["O", 0.2775, 0.986, 0.6872], ["O", 0.4805, 0.4676, 0.4629], ["La", 0.3968, 0.2379, 0.7358], ["O", 0.2173, 0.6254, 0.5029], ["O", 0.1835, 0.2408, 0.6826], ["O", 0.0066, 0.1207, 0.5007], ["O", 0.8072, 0.2314, 0.5433], ["La", 0.7752, 0.6818, 0.3416], ["La", 0.5675, 0.185, 0.1875], ["La", 0.2167, 0.1042, 0.5288], ["O", 0.5614, 0.3088, 0.0157], ["O", 0.1806, 0.9737, 0.1803], ["La", 0.9744, 0.6647, 0.6105], ["O", 0.2606, 0.9691, 0.9399], ["O", 0.3558, 0.2607, 0.1454], ["La", 0.363, 0.6315, 0.3407], ["O", 0.029, 0.4616, 0.1888], ["O", 0.8238, 0.5491, 0.7664], ["O", 0.7217, 0.5106, 0.4359], ["O", 0.9765, 0.6458, 0.3714], ["O", 0.0683, 0.8394, 0.5653], ["La", 0.8598, 0.7405, 0.939], ["La", 0.6128, 0.7631, 0.5849], ["La", 0.7331, 0.9564, 0.7837], ["O", 0.3986, 0.1929, 0.5483], ["O", 0.0813, 0.3075, 0.0238], ["O", 0.7223, 0.7545, 0.7729], ["O", 0.822, 0.1083, 0.8809], ["Al", 0.6896, 0.6078, 0.7851], ["La", 0.8686, 0.9461, 0.4975], ["La", 0.0743, 0.4569, 0.379], ["La", 0.2643, 0.8168, 0.0795], ["O", 0.2754, 0.4628, 0.2736], ["O", 0.2365, 0.6382, 0.9846], ["O", 0.9176, 0.9127, 0.8843], ["O", 0.5914, 0.3332, 0.6439], ["O", 0.4429, 0.7897, 0.9696], ["O", 0.339, 0.2397, 0.9197], ["O", 0.9926, 0.4641, 0.5749], ["O", 0.0619, 0.0953, 0.8701], ["O", 0.9571, 0.8901, 0.2721], ["La", 0.3684, 0.3104, 0.3561], ["Al", 0.9393, 0.0436, 0.9408], ["Al", 0.5134, 0.4551, 0.6134], ["La", 0.996, 0.6482, 0.1638], ["O", 0.9018, 0.9997, 0.6788], ["O", 0.73, 0.8737, 0.0215], ["O", 0.4, 0.4685, 0.0073], ["O", 0.2803, 0.9339, 0.4383], ["O", 0.2051, 0.3199, 0.4529], ["O", 0.6782, 0.845, 0.3135], ["La", 0.1954, 0.4351, 0.6319], ["Al", 0.594, 0.4801, 0.3602], ["O", 0.6015, 0.5683, 0.6665], ["Al", 0.4126, 0.324, 0.0188], ["La", 0.417, 0.9406, 0.8321], ["La", 0.1224, 0.8182, 0.3712], ["La", 0.2967, 0.7943, 0.5972], ["O", 0.5729, 0.5945, 0.2648], ["O", 0.807, 0.088, 0.3618], ["O", 0.3906, 0.4416, 0.6972], ["O", 0.8143, 0.7516, 0.5281]]}, "run_times": ["r²SCAN and HSE06 on the channel's crystal in our DFT code (8 atoms): 44 s on 16 vCPUs (Intel Xeon).", "melt, quench and vibrations of the glass with PET-MAD, 6 runs (100 atoms): 1,351 to 2,062 s each on 4 vCPUs (AMD EPYC).", "r²SCAN relaxation of the glass in our DFT code, 6 runs (100 atoms): 191 to 629 s each on 16 vCPUs (AMD EPYC, Intel Xeon).", "levels of the glass in our DFT code, once with HSE06 and twice with dielectric-dependent PBE0, 6 runs (100 atoms): 270 to 634 s each on 16 vCPUs (AMD EPYC, Intel Xeon).", "melt and quench of the insulator on the channel with PET-MAD, 10 runs (219 atoms): 540 to 3,823 s each on 16 vCPUs (AMD EPYC, Intel Xeon).", "r²SCAN relaxation of the stack in our DFT code, 10 runs (219 atoms): 347 to 895 s each on 16 vCPUs (AMD EPYC, Intel Xeon)."]}